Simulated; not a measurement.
{"formula": "CsKSnO3", "space_group": "C2/c", "property": "spin–orbit splittings at the band edges", "method": {"name": "r²SCAN with spin–orbit coupling", "program": "dft", "known_error": "In our tests on 11 semiconductors with no atom heavier than tellurium, r²SCAN's split-off energies were typically 5% under the measured ones (in Carrier and Wei, arXiv:cond-mat/0403409), while its gaps are usually too narrow, and its spin splittings have had only one test against measurement (Sakano et al., arXiv:1205.3005)."}, "notes": ["The bands, and so the gap, were made self-consistent with spin–orbit coupling, with no atom moved.", "The crystal has an inversion, which with time reversal keeps every level twofold, so no band's spins are split.", "Coordinates of k are in the reciprocal axes of the conventional cell.", "The remaining notes are on the crystal's structure and ground state.", "The gap in r²SCAN is typically 20 to 30% too narrow, by our tests."], "values": {"r²SCAN_gap_without_the_coupling_eV": 2.81, "r²SCAN_gap_with_the_coupling_eV": 2.81, "valence_top_at": "near k = (0, 0.5, 0)", "conduction_bottom_at": "Γ", "valence_spin_splitting_meV": 0, "valence_spin_splitting_coefficient_α_eV_Å": 0, "conduction_spin_splitting_meV": 0, "conduction_spin_splitting_coefficient_α_eV_Å": 0}, "structure": {"cell": {"a": 6.435, "b": 12.554, "c": 5.864, "beta": 97.98}, "sites": [["Cs", "4e", 0, 0.2407, 0.25], ["K", "4e", 0, 0.9129, 0.25], ["Sn", "4e", 0, 0.5503, 0.25], ["O", "4e", 0, 0.7049, 0.25], ["O", "8f", 0.2004, 0.4733, 0.4953]], "relaxed_in": "r²SCAN", "starting_structure": "a calculated one from the Alexandria database"}, "ground_state": {"method": "r²SCAN", "program": "dft", "energy_above_hull_meV_per_atom": 0, "magnetic_order": "none"}, "notes_on_the_results": {"notes": ["Without the coupling, neither edge is a threefold level that lies clear of the other bands, so no split-off energy is given."]}, "run_times": {"this_property": ["r²SCAN+SOC single point with band energies (12 atoms, 45 k-points, with a search for the band edges over many further k-points): 7 s on 16 vCPUs (AMD EPYC)."]}}